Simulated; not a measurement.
{"formula": "Ba5As2OS", "space_group": "Cmc2_1", "property": "Seebeck coefficient against doping and temperature", "of": {"carriers": "electrons"}, "method": {"name": "Boltzmann equation at a constant relaxation time, on HSE06's bands with spin–orbit coupling, as our own script fitted them to its levels and r²SCAN's", "program": "The DFT code and BoltzTraP2 26.3.1", "known_error": "In our tests on 16 doped crystals with gaps under 1 eV in r²SCAN, it missed 66 measured coefficients by 20 μV/K in the median, and nine in ten by under 70. Our checks add no k-points between the lines that a note describes, so a value can occasionally be off by several times what they show, above all where many bands cross near an edge, as in a supercell."}, "notes": ["Each mass is that of one parabolic band with as many electrons and the same conductivity or Seebeck coefficient.", "While one sign of carrier conducts, the coefficient depends on how the relaxation time changes with energy, and not on its length. The second set of values has scattering in proportion to the density of states, which in doped crystals missed measurements by more, nearly always falling short, and sometimes had the wrong sign.", "The highest power factor is sought among the dopings of 10¹⁷ to 10²¹ per cm³ that give the coefficient the carriers' own sign, and leave the Fermi level within 0.5 eV of the gap.", "Doping only moves the Fermi level in the static crystal's bands, which is crude at 10²¹ per cm³. Phonon drag and polarons are left out, and whether the crystal can be so doped or so heated isn't calculated."], "caution": "Some of these results are doubtful; see the notes after them.", "values": {"net_doping_per_cm3": [1e+18, 1e+19, 1e+20, 1e+21], "seebeck_coefficient_microvolt_per_K": {"300 K": [-398, -211, -75, null], "600 K": [-497, -302, -128, null], "900 K": [-548, -354, -168, -50]}, "seebeck_coefficient_with_scattering_by_density_of_states_microvolt_per_K": {"300 K": [-338, -152, -45, null], "600 K": [-436, -243, -91, null], "900 K": [-493, -300, -126, 16]}, "seebeck_coefficient_by_axis_microvolt_per_K": {"a": {"300 K": [-397, -209, -74, null], "600 K": [-495, -300, -126, null], "900 K": [-544, -351, -165, -42]}, "b": {"300 K": [-370, -178, -4, null], "600 K": [-434, -237, -46, null], "900 K": [-488, -299, -139, -155]}, "c": {"300 K": [-405, -217, -80, null], "600 K": [-506, -310, -134, null], "900 K": [-557, -361, -174, -46]}}, "conductivity_over_relaxation_time_1e18_per_ohm_m_s": {"300 K": [0.077, 0.75, 6.3, null], "600 K": [0.067, 0.66, 5.9, null], "900 K": [0.06, 0.59, 5.4, 32]}, "conductivity_over_relaxation_time_by_axis_1e18_per_ohm_m_s": {"a": {"300 K": [0.12, 1.2, 9.8, null], "600 K": [0.11, 1.0, 9.2, null], "900 K": [0.094, 0.93, 8.5, 45]}, "b": {"300 K": [0.014, 0.13, 0.54, null], "600 K": [0.0083, 0.078, 0.4, null], "900 K": [0.0055, 0.053, 0.35, 5.6]}, "c": {"300 K": [0.093, 0.92, 8.4, null], "600 K": [0.086, 0.85, 8.0, null], "900 K": [0.08, 0.8, 7.5, 46]}}, "undoped_seebeck_coefficient_microvolt_per_K": {"600 K": -105, "900 K": -143}, "undoped_seebeck_coefficient_with_scattering_by_density_of_states_microvolt_per_K": {"600 K": -196, "900 K": -216}, "undoped_seebeck_coefficient_by_axis_microvolt_per_K": {"a": {"600 K": 73, "900 K": -10}, "b": {"600 K": 357, "900 K": 310}, "c": {"600 K": -542, "900 K": -456}}, "undoped_conductivity_over_relaxation_time_1e18_per_ohm_m_s": {"600 K": 7.5e-05, "900 K": 0.0049}, "undoped_conductivity_over_relaxation_time_by_axis_1e18_per_ohm_m_s": {"a": {"600 K": 0.00014, "900 K": 0.0088}, "b": {"600 K": 1.5e-05, "900 K": 0.00081}, "c": {"600 K": 7.2e-05, "900 K": 0.005}}, "undoped_carriers_of_each_sign_per_cm3": {"600 K": 620000000000000.0, "900 K": 4.8e+16}, "fermi_level_above_the_conduction_band_bottom_eV": {"300 K": [-0.05, 0.02, 0.14, null], "600 K": [-0.17, -0.04, 0.12, null], "900 K": [-0.31, -0.13, 0.09, 0.5]}, "conductivity_mass_in_electron_masses": {"300 K": [0.37, 0.38, 0.45, null], "600 K": [0.42, 0.43, 0.48, null], "900 K": [0.47, 0.48, 0.52, 0.88]}, "seebeck_mass_in_electron_masses": {"300 K": [0.48, 0.49, 0.56, null], "600 K": [0.51, 0.52, 0.53, null], "900 K": [0.52, 0.52, 0.52, 0.56]}, "highest_power_factor_over_relaxation_time_1e10_W_per_m_K2_s": {"300 K": 4.0, "600 K": 9.8, "900 K": 15}, "doping_at_that_power_factor_per_cm3": {"300 K": 4e+19, "600 K": 7e+19, "900 K": 1e+20}, "seebeck_coefficient_at_that_power_factor_microvolt_per_K": {"300 K": -118, "600 K": -151, "900 K": -160}, "gap_of_these_bands_eV": 1.12}, "structure": {"cell": {"a": 4.682, "b": 18.909, "c": 13.19}, "sites": [["Ba", "4a", 0, 0.0054, 0], ["Ba", "4a", 0, 0.137, 0.2252], ["Ba", "4a", 0, 0.1733, 0.5848], ["Ba", "4a", 0, 0.2099, 0.8987], ["Ba", "4a", 0, 0.4635, 0.2482], ["As", "4a", 0, 0.3705, 0.5385], ["As", "4a", 0, 0.3875, 0.9123], ["O", "4a", 0, 0.0427, 0.6739], ["S", "4a", 0, 0.2978, 0.2365]], "relaxed_in": "r²SCAN+rVV10", "starting_structure": "a calculated one from the Alexandria database"}, "ground_state": {"method": "r²SCAN+rVV10", "program": "dft", "energy_above_hull_meV_per_atom": 36, "magnetic_order": "none"}, "notes_on_the_results": {"notes": ["The bands are r²SCAN's, corrected by a fit to HSE06's own levels at 36 k-points. Near the edges the fit misses a point that is left out of it by about 2 meV, on average.", "The bands have a gap of 1.12 eV, against a gap of 0.81 eV in r²SCAN with spin–orbit coupling.", "The sums count the calculated bands' states within 1.2 eV of the band edges, with BoltzTraP2's limit on the Fermi function's argument (fd._FD_XMAX) set to 60. For the second set, our script finds the mean squared velocity at each energy in bins of 0.005 meV, on up to eight randomly shifted k-meshes.", "BoltzTraP2 interpolated the bands from 432 k-points that symmetry leaves distinct, and misses further points near the edges by about 2 meV. The crystal's lattice planes lie up to 13.2 Å apart, so each k-point near a band edge was put on a line of 16 across the zone, at right angles to those planes. As a check, the sums were repeated with lines of half as many, and with a Fourier series that is smoother from one line to the next, each time with other random shifts. That changes the given tables of Seebeck coefficients and conductivities by 3% or less, with a coefficient's size taken as at least 86 μV/K and at most 500.", "The undoped values hang on the gap, and the coefficient above all on the assumption that electrons and holes have the same relaxation time. At 600 and 900 K they hold only for a perfect crystal, since a real one's defects can outnumber so few carriers. At 300 K so few carriers cross the gap that they aren't given.", "A null Seebeck coefficient at one doping is where the Fermi level would lie over 0.5 eV beyond the gap, which wasn't calculated.", "The values without an axis are for grains of all orientations side by side. It can conduct under 5% as well along b as it does at best, so the coefficient there is of little use, and a few carriers of the other sign can set it.", "The remaining notes are on the crystal's structure and ground state.", "At its size, the gap in r²SCAN+rVV10 is typically 20 to 40% too narrow, by our tests, and can be under half the real one."]}, "run_times": {"this_property": ["r²SCAN single point, 2 runs (18 atoms): 26 s (20 k-points) and 51 s (80 k-points) on 4 vCPUs (AMD EPYC).", "r²SCAN single point with band energies, 2 runs (18 atoms, 40 k-points): 23 s (bands at 18 k-points) and 44 s (bands at 66 k-points) on 16 vCPUs (AMD EPYC).", "r²SCAN+SOC single point with band energies, 5 runs (18 atoms, 48 k-points): from 46 s (bands at 4 k-points) to 2.8 min (bands at 39 k-points) on 16 vCPUs (Intel Xeon), summing to 8.5 min.", "Gaussian-process model of a hybrid's correction to the bands, 3 runs: 1 to 2 s each on 4 vCPUs (AMD EPYC), summing to 5 s.", "HSE06+SOC single point with band energies, 4 runs (18 atoms, 10 k-points, light settings): from 4.5 min (bands at 6 k-points) to 8.7 min (bands at 9 k-points) on 32 vCPUs (Intel Xeon), summing to 25 min.", "r²SCAN+SOC single point with band energies, 5 runs (18 atoms, 48 k-points): from 2.1 min (bands at 68 k-points) to 6.1 min (bands at 69 k-points) on 16 vCPUs (Intel Xeon), summing to 21 min.", "BoltzTraP2, band interpolation and Boltzmann transport, 3 runs (18 atoms, 28 bands): from 16 s (228 irreducible k-points) to 18 s (432 irreducible k-points) on 4 vCPUs (Intel Xeon), summing to 52 s.", "Together these used 22 vCPU-hours."]}}